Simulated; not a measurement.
{"formula": "KCuBr3", "space_group": "P2_1/c", "property": "orbital make-up of the electronic states", "method": {"name": "r²SCAN+U+rVV10 (U = 3 eV on Cu), with Löwdin's projections of the states", "program": "our DFT code", "known_error": "In our tests on eleven compounds of Cr to Ni, VASP's U, which acts on other orbitals than our DFT code's, gave the d states 1 to 9 points more of the valence edge, in one made the lowest empty state another band's, and moved the d states' centre up by up to 0.4 eV and the anion's p down by up to 0.6 in the five where those were compared, while another choice of orbitals often changes a share by 10 to 60% of itself."}, "notes": ["Our DFT code projects the states on free atoms' orbitals, made orthogonal by Löwdin's method, and our own script averages over energy, so counts and shares are approximate.", "A shell's centre is the mean energy of the middle 80% of its filled states, over all its element's atoms, and its marks are the means around their 10% and 90% points. Its count includes its share of the bonds, so a formally empty shell has one too.", "Energies are from the valence-band top, and states are counted down to −12 eV, or −17 for K 3p and Br 4p. A shell may have gaps between its marks, so its centre is a mean and needn't be a level. Weight in a distant band can pull a mark far out, and the centre too.", "The U lowers the filled states of the shell that it acts on and raises the empty ones, so these figures depend on its size.", "The shares of the highest filled and the lowest empty state are means over any states that are degenerate with them. Those within 0.3 eV can differ, since a flatter band nearby can outweigh that state.", "The rest of the states lies in shells that aren't named, such as most elements' outer s, or in no orbital, as between the atoms. Most metals' empty p shells aren't projected on, so their neighbours' counts and shares take in part of that weight.", "These states are calculated without spin–orbit coupling, which would split Br 4p.", "The remaining notes are on the crystal's structure and ground state.", "In our tests on five chlorides and bromides, the gap in r²SCAN with a U was up to 1.5 eV too narrow.", "r²SCAN+U+rVV10 can choose the wrong magnetic order, or give one to a crystal that really has none."], "caution": "The crystal's structure or ground state is in some doubt; see the notes after the results.", "values": {"filled_shells": {"K 3p": {"electrons_per_atom": 6.0, "centre_eV": -12.23, "lower_mark_eV": -12.3, "upper_mark_eV": -12.1}, "Cu 3d": {"electrons_per_atom": 9.5, "centre_eV": -3.32, "lower_mark_eV": -4.7, "upper_mark_eV": -1.8}, "Br 4p": {"electrons_per_atom": 5.5, "centre_eV": -1.73, "lower_mark_eV": -3.8, "upper_mark_eV": -0.4}}, "shares_within_0.3_eV_of_the_valence_band_top_percent": {"Br 4p": 88, "Cu 3d": 11, "the rest": 1}, "shares_within_0.3_eV_of_the_conduction_band_bottom_percent": {"Br 4p": 54, "Cu 3d": 44, "the rest": 3}, "shares_of_the_highest_filled_state_percent": {"Br 4p": 87, "Cu 3d": 11, "the rest": 1}, "shares_of_the_lowest_empty_state_percent": {"Br 4p": 51, "Cu 3d": 46, "the rest": 3}}, "structure": {"cell": {"a": 4.159, "b": 14.415, "c": 9.139, "beta": 96.36}, "sites": [["K", "4e", 0.2731, 0.1701, 0.0602], ["Cu", "4e", 0.2662, 0.5495, 0.8398], ["Br", "4e", 0.2304, 0.7027, 0.7319], ["Br", "4e", 0.1942, 0.5073, 0.3254], ["Br", "4e", 0.3124, 0.1009, 0.4656]], "relaxed_in": "r²SCAN+U+rVV10 (U = 3 eV on Cu)", "starting_structure": "a guess, made by putting other elements into another crystal's structure, and relaxing or resizing it with learned potentials"}, "ground_state": {"method": "r²SCAN+U+rVV10", "program": "our DFT code", "energy_above_hull_meV_per_atom": 0, "magnetic_order": "antiferromagnetic"}, "notes_on_the_results": {"notes": ["The highest energy at which K 3p holds most of the states is −12.07 eV, and the next band begins 7.05 eV above that.", "The remaining notes are on the crystal's structure and ground state.", "The electrons with a U may settle in several states, and this is the lowest that a search found in this cell."]}, "run_times": {"this_property": ["Our DFT code, r²SCAN+U+rVV10 single point with density of states (20 atoms, 54 k-points, 336-point k-mesh for the density of states, spin-polarised): 9.3 min on 16 vCPUs (Intel Xeon)."]}}